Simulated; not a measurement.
{"formula": "CuZn4(TeO3)4Cl2", "space_group": "P-1", "property": "refractive index and optical absorption", "method": {"name": "r²SCAN by independent particles, moved to HSE06's gap, without excitons, local fields, phonons or spin–orbit coupling", "program": "dft", "known_error": "We have no test on magnets, and in our tests on 54 other crystals with direct gaps over 1.2 eV, it missed the refractive index measured below the gap by 3% on average."}, "notes": ["The onsets share the error of HSE06's gap. In our tests on nine magnetic oxides of copper, HSE06's gap was always wider than the measured one, by 1.4 eV on average.", "The remaining notes are on the crystal's structure and ground state.", "r²SCAN can choose the wrong magnetic order, or give one to a crystal that really has none."], "caution": "Some of these results are doubtful; see the notes after them.", "values": {"refractive_index_at_long_wavelengths": 1.87, "electronic_permittivity": 3.49, "refractive_index_at_589_nm": 1.9, "refractive_index_at_589_nm_by_polarisation": {"at 54° from c": 1.84, "at 37° from c": 1.92, "at 22° from a": 1.95}, "birefringence_at_long_wavelengths": 0.097, "birefringence_at_589_nm": 0.107, "abbe_number": 35, "onset_of_direct_absorption_at_1_per_μm_eV": 3.84, "onset_above_band_gap_eV": 0.06, "onset_of_direct_absorption_at_10_per_μm_eV": 5.97, "direct_absorption_at_589_nm_per_μm": 0, "efficiency_of_an_ideal_solar_cell_0.5_μm_thick_by_direct_absorption_percent": 0.1}, "structure": {"cell": {"a": 5.207, "b": 8.276, "c": 9.524, "alpha": 101.7, "beta": 102.95, "gamma": 103.5}, "sites": [["Cu", "1a", 0, 0, 0], ["Zn", "2i", 0.0535, 0.9039, 0.3291], ["Zn", "2i", 0.4942, 0.6415, 0.3798], ["Te", "2i", 0.0872, 0.7135, 0.5959], ["Te", "2i", 0.4487, 0.8066, 0.0698], ["Cl", "2i", 0.2238, 0.4003, 0.1679], ["O", "2i", 0.1398, 0.141, 0.4367], ["O", "2i", 0.2059, 0.9094, 0.1522], ["O", "2i", 0.2348, 0.4678, 0.5268], ["O", "2i", 0.2336, 0.7625, 0.4362], ["O", "2i", 0.2689, 0.9851, 0.8968], ["O", "2i", 0.3488, 0.2242, 0.7514]], "relaxed_in": "r²SCAN", "starting_structure": "a calculated one from the Open Quantum Materials Database"}, "ground_state": {"method": "r²SCAN", "program": "dft", "energy_above_hull_meV_per_atom": 0, "magnetic_order": "antiferromagnetic"}, "notes_on_the_results": {"notes": ["Every transition is moved up by 1.98 eV, which makes the least direct gap 3.84 eV, as in HSE06. The band gap in HSE06 is 3.78 eV, and without phonons nothing is absorbed between the two.", "The transition across r²SCAN's least direct gap is forbidden or nearly so: its Kane energy 2|p|²/m is under 0.01 eV. The first transition at that point whose mean Kane energy is 1 eV or more lies 2.65 eV higher.", "Some polarisation reaches 1 per μm at 3.84 eV, but from 3.94 to 4.11 eV none does, and only at 5.86 eV do they all. The first polarisation lies at 10° from a and the last at 51° from b, 68° apart. In between, the strongest absorption falls back to 0.00 per μm, at 4.01 eV.", "Up to 11 eV, the mean ε₂, smoothed by 0.1 eV, has a peak of 5.0 at 7.8 eV.", "The shift exceeds the gap that it corrects, so the strength of the absorption near the edge is uncertain. Where that absorption is strong, the index is uncertain too, even at long wavelengths. In a magnet one shift for all transitions is crude, and those within an ion's own shell, which colour many such crystals, are missing. Local fields, which are strong in a molecule or a molecular ion, would lower the index most along its bonds, and can halve the birefringence. If p, d or f levels of Te form a band edge, spin–orbit coupling mixes them, which can brighten a weak or forbidden transition, though not one that parity forbids, and can shrink the spread between polarisations.", "A weaker band lies below the main absorption, and the onset at 1 per μm may be either's.", "The remaining notes are on the crystal's structure and ground state.", "Without a U, the gap in r²SCAN of a compound with moments on an open d shell can be several times too narrow."]}, "run_times": {"this_property": ["HSE06 single point with band energies (46 atoms, 12 k-points, bands at 6 k-points, spin-polarised): 2.3 min on 32 vCPUs (Intel Xeon).", "r²SCAN single point with independent-particle optics (46 atoms, 64 k-points, 369 bands, k·p interpolation between the k-points, spin-polarised): 6.5 min on 16 vCPUs (Intel Xeon).", "r²SCAN single point with independent-particle optics (46 atoms, 64 k-points, 1 k-point for the optics, 68 empty bands, spin-polarised): 2.6 min on 16 vCPUs (Intel Xeon).", "Together these used 3.6 vCPU-hours."]}}